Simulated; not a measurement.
{"formula": "Ti4ON3", "space_group": "Pm-3m", "property": "orbital make-up of the electronic states", "method": {"name": "r²SCAN, with Löwdin's projections of the states", "program": "our DFT code", "known_error": "In our tests on 61 crystals, our DFT code and VASP agreed within 0.05 eV on a centre and 1 point on a share nine times in ten, but another choice of orbitals often changes a share by 10 to 60% of itself, and typically moves a centre by 0.1 eV, or by 0.3 for an early metal's d and 0.7 for a metal's p."}, "notes": ["Our DFT code projects the states on free atoms' orbitals, made orthogonal by Löwdin's method, and our own script averages over energy, so counts and shares are approximate.", "A shell's centre is the mean energy of the middle 80% of its filled states, over all its element's atoms, and its marks are the means around their 10% and 90% points. Its count includes its share of the bonds, so a formally empty shell has one too.", "What a shell has below the lowest energy that is counted, as in the 2s bands of N, O and F, is left out, so its count can be short.", "Energies are from the Fermi level, and states are counted down to −12 eV. A shell may have gaps between its marks, so its centre is a mean and needn't be a level. Weight in a distant band can pull a mark far out, and the centre too.", "Densities of states are of both spins, and are converged to about 5%, except beside narrow peaks and in dips. Those at the Fermi level are averaged over about 0.1 eV, so beside a steep edge they take in its tail.", "The rest of the states lies in shells that aren't named, such as most elements' outer s, or in no orbital, as between the atoms. Most metals' empty p shells aren't projected on, so their neighbours' counts and shares take in part of that weight."], "structure": {"cell": {"a": 4.238}, "sites": [["Ti", "1a", 0, 0, 0], ["Ti", "3c", 0, 0.5, 0.5], ["O", "1b", 0.5, 0.5, 0.5], ["N", "3d", 0.5, 0, 0]], "relaxed_in": "r²SCAN", "starting_structure": "an ordered model of a disordered alloy, made by putting other elements into a structure from the Materials Project or the Crystallography Open Database and relaxing it with the learned potential PET-OMat"}, "values": {"filled_shells": {"Ti 3d": {"electrons_per_atom": 2.5, "centre_eV": -3.86, "lower_mark_eV": -7.6, "upper_mark_eV": -0.3}, "O 2p": {"electrons_per_atom": 4.9, "centre_eV": -8.05, "lower_mark_eV": -8.9, "upper_mark_eV": -6.2}, "N 2p": {"electrons_per_atom": 4.2, "centre_eV": -5.64, "lower_mark_eV": -7.2, "upper_mark_eV": -3.8}}, "states_at_the_fermi_level_per_eV_per_atom": 0.47, "mean_states_per_eV_per_atom_in_ranges_from_the_fermi_level": {"−1.5 to 0 eV": 0.32, "−0.3 to 0 eV": 0.44, "0 to 0.3 eV": 0.53, "0 to 1.5 eV": 0.8}, "shares_at_the_fermi_level_percent": {"Ti 3d": 87, "N 2p": 9, "O 2p": 3, "the rest": 2}, "states_at_the_fermi_level_per_eV_per_atom_of_its_element": {"Ti 3d": 0.81, "O 2p": 0.095, "N 2p": 0.11}}, "ground_state": {"method": "r²SCAN", "program": "our DFT code", "energy_above_hull_meV_per_atom": 59, "magnetic_order": "none"}, "notes_on_the_results": {"notes": ["Within 1.5 eV of the Fermi level the density of states, per eV and atom and averaged over about 0.1 eV, is highest (1.52) at +1.45 eV. Within 1.5 eV of the Fermi level it is lowest (0.19) at the lower end of that range."]}, "run_times": {"this_property": ["Our DFT code, r²SCAN single point with density of states (8 atoms, 9×9×9 k-mesh, 16×16×16 k-mesh for the density of states): 13 s on 4 vCPUs (AMD EPYC)."]}}